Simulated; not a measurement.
{"formula": "NbV4In", "space_group": "F-43m", "property": "optical response and colour of a metal", "method": {"name": "r²SCAN", "program": "dft", "known_error": "In our tests on 21 metals, its reflectance near 633 nm missed the measured one by 4 percentage points in the median, but by 19 to 28 in copper, TiN and AuAl₂, and in an earlier test by 38 in VN."}, "notes": ["The spectrum is that of independent particles, without local fields or spin–orbit coupling. The free electrons' damping isn't calculated, but taken as 0.1 eV. The transitions between bands are smeared by 0.1 eV, and their lifetimes, which would smooth peaks and dips, are left out.", "A reflectance is a flat surface's at normal incidence, and the colour is that of its mirror reflection in daylight. They and ε are means over polarisations. The film is free-standing and has that mean ε, and the sunlight is AM1.5G. The sphere is far smaller than the wavelength, and a value for a range is a mean over photon energy.", "These are the figures of the magnetic order that is given, and can change much with that order. The plasma energy and colour can be far off if the moments are false.", "The lowest plasmon is taken as the first energy at which ε₁ rises through zero with an ε₂ under 2, or under 5 if that zero is sharp. The strongest peak of energy loss can lie far higher. Over 8 eV ε₁ often grazes zero, so the plasmon can be many eV wide, and another zero could have counted. Its energy hasn't been tested against measurement."], "caution": "The crystal's structure or ground state is in some doubt; see the notes after the results.", "structure": {"cell": {"a": 7.172}, "sites": [["Nb", "4a", 0, 0, 0], ["V", "16e", 0.6284, 0.6284, 0.6284], ["In", "4c", 0.25, 0.25, 0.25]], "relaxed_in": "r²SCAN", "starting_structure": "a calculated one from the Alexandria database"}, "values": {"unscreened_plasma_energy_of_free_electrons_eV": 3.37, "lowest_plasmon_eV": 18.66, "interband_onset_eV": null, "reflectance_percent": {"450 nm": 55, "550 nm": 59, "633 nm": 59, "650 nm": 59}, "permittivity_at_633_nm": {"ε1": -2.4, "ε2": 25}, "interband_ε2": {"0.5 eV": 143, "0.75 eV": 74, "1 eV": 46, "1.25 eV": 43, "1.5 eV": 34, "2 eV": 25, "3 eV": 19, "5 eV": 11}, "plasmonic_quality_−ε1/ε2_at_633_nm": 0.1, "colour_CIELAB": {"L*": 81, "a*": 0, "b*": 4, "C*": 4}, "sunlight_absorbed_by_an_opaque_piece_percent": 36, "daylight_through_a_10_nm_film_percent": 19, "absorption_of_a_small_sphere_in_water_um2_per_um3": {"400 to 700 nm": 12, "700 to 1350 nm": 3.9}, "mean_interband_ε2_from_800_to_2500_nm": 60}, "ground_state": {"method": "r²SCAN", "program": "dft", "energy_above_hull_meV_per_atom": 126, "magnetic_order": "antiferromagnetic", "kind_of_order_is_decided_in_this_method": false}, "notes_on_the_results": {"notes": ["The mean ε₁ first rises through zero at 0.29 eV, but with an ε₂ of 210 that is too damped to count as a plasmon. The lowest zero that is sharp, or has little loss, is the plasmon at 18.66 eV.", "Up to 8 eV, the mean ε₂ of the transitions between bands has a local peak of 6.7 at 7.2 eV. It is already over 1 at 0.3 eV, the lowest energy that is looked at, so no onset is given. A clear window, in which it stays under 1 just above the plasmon, is looked for only where the plasmon lies under 5 eV.", "At 633 nm, depending on the polarisation, the reflectance runs from 58 to 61%, a contrast of 2 points by the unrounded values.", "The absorption of a small sphere of it in water has no strong, clear peak between 0.5 and 5 eV, but rises to 47 μm² per μm³ by 5 eV. The sphere's plasmon needs ε₁ near −3.5 and a small ε₂.", "The remaining notes are on the crystal's structure and ground state.", "The magnetic order is undecided, since the lowest states are too close to rank with confidence. DFT often gives a metal weak moments that the real one lacks, so this one's may not be real."]}, "run_times": {"this_property": ["r²SCAN single point with independent-particle optics (6 atoms, 1,024 k-points, 95 bands, k·p interpolation between the k-points, spin-polarised): 7.3 min on 4 vCPUs (Intel Xeon)."]}}